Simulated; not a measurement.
{"formula": "Zr2RhIrBi2", "space_group": "Pm", "property": "spin–orbit splittings at the band edges", "method": {"name": "r²SCAN with spin–orbit coupling", "program": "dft", "known_error": "In our tests on 11 semiconductors with no atom heavier than tellurium, r²SCAN's split-off energies were typically 5% under the measured ones (in Carrier and Wei, arXiv:cond-mat/0403409), while its gaps are usually too narrow, and its spin splittings have had only one test against measurement (Sakano et al., arXiv:1205.3005)."}, "notes": ["The bands, and so the gap, were made self-consistent with spin–orbit coupling, with no atom moved."], "caution": "The crystal's structure or ground state is in some doubt; see the notes after the results.", "structure": {"cell": {"a": 7.871, "b": 4.544, "c": 15.067, "beta": 100.01}, "sites": [["Zr", "1a", 0, 0, 0], ["Zr", "1a", 0.249, 0, 0.749], ["Zr", "1a", 0.4984, 0, 0.4986], ["Zr", "1a", 0.7494, 0, 0.2493], ["Zr", "1b", 0.002, 0.5, 0.5001], ["Zr", "1b", 0.2513, 0.5, 0.2501], ["Zr", "1b", 0.5012, 0.5, 0.0001], ["Zr", "1b", 0.7519, 0.5, 0.7498], ["Rh", "1a", 0.0628, 0, 0.1879], ["Rh", "1a", 0.5632, 0, 0.6868], ["Rh", "1a", 0.8128, 0, 0.4366], ["Rh", "1b", 0.5635, 0.5, 0.1878], ["Ir", "1a", 0.3128, 0, 0.9371], ["Ir", "1b", 0.0625, 0.5, 0.687], ["Ir", "1b", 0.3124, 0.5, 0.4367], ["Ir", "1b", 0.8131, 0.5, 0.9369], ["Bi", "1a", 0.122, 0, 0.3737], ["Bi", "1a", 0.3755, 0, 0.1261], ["Bi", "1a", 0.6245, 0, 0.8732], ["Bi", "1a", 0.8719, 0, 0.623], ["Bi", "1b", 0.1261, 0.5, 0.8749], ["Bi", "1b", 0.3787, 0.5, 0.6255], ["Bi", "1b", 0.6282, 0.5, 0.3745], ["Bi", "1b", 0.8763, 0.5, 0.1261]], "relaxed_in": "r²SCAN", "starting_structure": "a calculated one from the Open Quantum Materials Database"}, "values": {"r²SCAN_gap_without_the_coupling_eV": 0.97, "r²SCAN_gap_with_the_coupling_eV": 0.88, "valence_top_at": "Γ", "conduction_bottom_at": "Γ", "valence_spin_splitting_meV": 0, "conduction_spin_splitting_meV": 0, "conduction_spin_splitting_coefficient_α_eV_Å": 0.1}, "ground_state": {"method": "r²SCAN", "program": "dft", "energy_above_hull_meV_per_atom": 0, "magnetic_order": "none"}, "notes_on_the_results": {"notes": ["Without the coupling, the valence edge at Γ has three levels within 1.0 meV. With it, the second pair of levels there lies under 1 meV lower than the first, and the third 259 meV lower. The closest fit to one threefold level has a split-off energy of 258 meV. That doesn't count as a value, since without the coupling another level lies only 266 meV beyond them, and may be among those pairs.", "Without the coupling, the conduction edge isn't a threefold level that lies clear of the other bands, so it gets no split-off energy.", "Spins at the valence edge: the band's two branches lie within 1 meV of each other. At Γ the level is fourfold, or nearly, so no one linear coefficient describes it.", "Spins at the conduction edge: the band's two branches lie within 1 meV of each other. Near Γ they part by 2αk, with a linear coefficient α of 0.10 eV Å along [0 1 0], 0.07 along [1 0 −2], and next to nothing at right angles to both. The spins turn the opposite way to k as k goes round the point, in Dresselhaus's pattern. Their component along any one axis makes up at most 67% of their squared length, with each direction of k weighted by its splitting squared. Rashba's pattern makes up 7% of the spins' squared length, with the same weights.", "The remaining notes are on the crystal's structure and ground state.", "The ground state's band edges weren't searched for again with spin–orbit coupling, so its gap with that may be too wide.", "Spin–orbit coupling narrows the gap in r²SCAN little, if at all. In our tests on such compounds of Pb, Bi or Po, that gap was typically 20 to 30% narrower than HSE06's, which may itself be too wide."]}, "run_times": {"this_property": ["r²SCAN+SOC single point with band energies (24 atoms, 36 k-points, with a search for the band edges over many further k-points): 6.1 min on 16 vCPUs (AMD EPYC)."]}}